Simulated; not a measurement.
{"material": "amorphous Si₇₄Al₁₈B₈ oxynitride with 48% N", "family": "silicate glasses and oxynitrides", "design": {"base": "Si", "second": "B", "second_percent": 8, "third": "Al", "third_percent": 18, "fourth": null, "fourth_percent": 0, "nitrogen": 48}, "nominal_atomic_percent": {"Al": 7.18, "B": 3.19, "N": 28.86, "O": 31.27, "Si": 29.5}, "method": "One cell of this glass, which learned potentials quenched from the melt and DFT then relaxed. One cell's values scatter about the glass's. Springs kept the hot anions from pairing. So fast a quench leaves more disorder than a real glass has, and the composition may really crystallise or unmix. VASP then calculated the cells in r²SCAN+rVV10 at one k-point, without spin. A cell counts as relaxed if no force is over 0.15 eV/Å. A learned potential proposes how the ions follow a strain or a field, and directions in which it slides are pinned. That can leave one cell's modulus a fifth too high. The moduli are Voigt's averages, an upper bound. Neighbours are counted within 1.32 times the cation's usual distance to its three nearest anions, and their means are over the cations. The mean bond length averages each kind of bond's median. The formation energy is from the elements' crystals and molecules, whose runs had their own cutoff and k-meshes, with no correction. The electrons' responses are plain r²SCAN's. The spectrum is of independent electrons on a finer mesh, with the empty bands raised by HSE06's shift. Tauc's line is fitted where α is 30,000 to 200,000 per cm, and no gap is given where it ends well below the cells' lowest transitions. The index is at 633 nm, from ε∞ in a finite field, with that spectrum's dispersion.", "check_against_measurements": {"summary": "Against measurements on dense films and bulk glasses of oxides and oxynitrides, this method's mean error, and its root-mean-square error in a change, were: density 1% low and 5% (45 cases); Young's modulus 18% low and 21% (29 cases); index 1% high and 3% (34 cases); dielectric constant κ 3% low and 37% (76 cases); Tauc gap 13% low and 23% (31 cases, and 1 with no value). Over amorphous materials of all sorts, they were 1% high and 2% for 50 bond lengths, and 1% high and 13% for 53 coordination numbers. No formation energy or thermal conductivity was compared.", "properties": {"density": {"bar": "met", "least_change_taken_as_resolved": "12%"}, "Young's modulus": {"bar": "missed, with an error in a change of 21% (23% among films), against a bar of 11% and 64% for predicting no change", "least_change_taken_as_resolved": "26%"}, "refractive index": {"bar": "missed, with an error in a change of 4.1% among films, against a bar of 3.5% and 19% for predicting no change", "least_change_taken_as_resolved": "7%"}, "dielectric constant κ": {"bar": "missed, with an error in a change of 37% (45% among films), against a bar of 15% and 90% for predicting no change", "least_change_taken_as_resolved": "45%"}, "Tauc gap": {"bar": "missed, with an error in a change of 23%, against a bar of 9% and 39% for predicting no change", "least_change_taken_as_resolved": "26%"}, "mean bond length": {"bar": "missed, with an error in a change of 2.7% among films, against a bar of 2% and 22% for predicting no change", "least_change_taken_as_resolved": "4%"}, "mean coordination number": {"bar": "missed, with an error in a change of 13% (15% among films), against a bar of 10% and 69% for predicting no change", "least_change_taken_as_resolved": "17%"}}}, "caution": "Some of these results are doubtful; see the notes after them.", "atoms_in_the_cell": {"Al": 7, "B": 3, "N": 28, "O": 31, "Si": 29}, "density_g_per_cm3": 2.731, "youngs_modulus_gpa": 154.674, "mean_coordination": 3.949, "mean_bond_length_angstrom": 1.709, "formation_energy_ev_per_atom": -1.971, "static_dielectric_constant": 6.421, "refractive_index": 1.761, "tauc_gap_ev": 4.725, "bulk_modulus_gpa": 102.462, "shear_modulus_gpa": 61.949, "electronic_dielectric_constant": 3.036, "hse06_gap_between_levels_at_gamma_ev": 4.154, "failures": [], "structure_from_the_learned_potential": {"cubic_cell_side_angstrom": 10.558, "positions_angstrom": {"Al": [[9.242, 2.27, 2.065], [8.941, 2.075, 7.186], [10.011, 9.966, 8.808], [10.343, 3.0, 9.832], [2.491, 8.425, 10.316], [2.769, 1.109, 4.931], [3.152, 6.775, 3.929]], "B": [[1.375, 7.777, 2.535], [7.58, 4.759, 6.045], [5.417, 5.689, 1.756]], "N": [[5.803, 1.665, 2.312], [9.49, 3.515, 0.744], [3.966, 9.516, 9.98], [3.231, 5.473, 7.757], [4.058, 10.478, 5.462], [1.551, 10.514, 5.744], [7.468, 5.592, 4.883], [1.069, 8.597, 3.66], [8.262, 5.635, 9.916], [2.912, 7.751, 5.561], [6.486, 0.043, 10.234], [5.014, 0.925, 7.944], [5.219, 6.718, 7.017], [5.209, 4.317, 1.474], [6.359, 7.901, 9.286], [5.629, 5.129, 9.38], [8.154, 2.526, 3.562], [1.797, 1.794, 0.543], [10.087, 2.025, 5.695], [2.513, 0.631, 3.092], [1.774, 6.364, 2.703], [1.407, 3.969, 9.397], [6.456, 2.483, 10.223], [2.436, 1.212, 8.808], [2.596, 6.45, 10.382], [5.291, 3.29, 4.13], [1.891, 8.646, 1.481], [9.073, 7.354, 4.174]], "O": [[0.148, 7.921, 6.219], [2.986, 2.776, 5.408], [5.986, 9.416, 6.925], [3.968, 3.253, 9.911], [9.541, 8.339, 8.582], [6.376, 8.111, 4.053], [7.309, 5.065, 7.385], [8.18, 3.514, 5.984], [1.129, 6.822, 8.402], [10.304, 1.108, 9.657], [1.068, 9.599, 9.719], [8.516, 5.589, 2.202], [3.058, 3.075, 2.447], [0.334, 2.19, 2.766], [3.778, 8.634, 3.272], [7.635, 7.717, 6.555], [5.083, 3.941, 6.761], [9.628, 9.911, 4.886], [7.578, 1.379, 7.954], [6.446, 1.095, 5.289], [3.668, 5.405, 5.097], [4.792, 6.5, 2.757], [9.836, 0.289, 7.341], [8.309, 0.997, 1.327], [9.896, 4.51, 4.235], [3.063, 9.341, 7.69], [0.04, 5.972, 0.671], [9.273, 3.437, 8.429], [5.698, 8.809, 1.442], [6.277, 6.427, 1.001], [9.635, 5.84, 7.475]], "Si": [[10.331, 7.287, 7.65], [8.624, 4.969, 8.369], [2.838, 9.424, 6.07], [4.707, 3.038, 2.541], [8.86, 5.679, 3.785], [3.681, 0.021, 8.596], [5.607, 9.172, 10.366], [5.296, 8.145, 2.837], [9.17, 5.126, 0.785], [6.29, 7.965, 7.502], [9.246, 3.064, 4.714], [1.844, 1.943, 2.25], [6.677, 6.353, 9.986], [5.413, 3.78, 10.394], [2.512, 2.697, 9.737], [6.546, 2.051, 3.918], [5.435, 0.274, 6.327], [10.505, 0.394, 5.817], [3.602, 6.558, 6.47], [4.227, 3.78, 5.366], [7.522, 7.333, 4.985], [4.966, 5.192, 7.834], [1.317, 0.641, 9.966], [2.04, 5.567, 8.95], [6.363, 1.241, 8.974], [2.335, 9.568, 2.875], [1.571, 6.1, 1.072], [10.288, 8.434, 4.717], [6.783, 1.26, 0.91]]}}, "structure_relaxed_by_dft": {"cubic_cell_side_angstrom": 10.537, "positions_angstrom": {"Al": [[9.23, 2.262, 2.06], [8.931, 2.08, 7.175], [9.983, 9.952, 8.817], [10.324, 2.992, 9.816], [2.487, 8.39, 10.287], [2.776, 1.097, 4.91], [3.118, 6.743, 3.914]], "B": [[1.342, 7.752, 2.515], [7.543, 4.745, 6.035], [5.401, 5.681, 1.758]], "N": [[5.793, 1.667, 2.302], [9.483, 3.509, 0.752], [3.959, 9.494, 9.954], [3.23, 5.452, 7.734], [4.054, 10.439, 5.447], [1.547, 10.489, 5.709], [7.439, 5.582, 4.881], [1.045, 8.577, 3.642], [8.246, 5.625, 9.901], [2.896, 7.722, 5.542], [6.475, 0.049, 10.209], [5.005, 0.919, 7.923], [5.213, 6.717, 6.999], [5.198, 4.312, 1.469], [6.354, 7.894, 9.27], [5.613, 5.136, 9.371], [8.139, 2.538, 3.551], [1.818, 1.788, 0.545], [10.071, 2.025, 5.685], [2.531, 0.631, 3.073], [1.754, 6.335, 2.691], [1.411, 3.965, 9.397], [6.466, 2.486, 10.196], [2.427, 1.209, 8.781], [2.611, 6.427, 10.361], [5.281, 3.287, 4.121], [1.859, 8.621, 1.459], [9.041, 7.348, 4.168]], "O": [[0.145, 7.917, 6.212], [2.983, 2.757, 5.405], [5.999, 9.405, 6.902], [3.982, 3.227, 9.87], [9.513, 8.326, 8.579], [6.348, 8.107, 4.059], [7.283, 5.058, 7.382], [8.152, 3.5, 5.98], [1.136, 6.82, 8.39], [10.278, 1.097, 9.67], [1.072, 9.576, 9.694], [8.5, 5.583, 2.202], [3.045, 3.088, 2.441], [0.334, 2.171, 2.769], [3.751, 8.622, 3.258], [7.64, 7.702, 6.554], [5.088, 3.925, 6.75], [9.586, 9.903, 4.886], [7.567, 1.368, 7.922], [6.435, 1.096, 5.269], [3.661, 5.382, 5.08], [4.769, 6.491, 2.758], [9.845, 0.299, 7.346], [8.299, 0.982, 1.337], [9.879, 4.515, 4.251], [3.042, 9.316, 7.668], [0.043, 5.975, 0.642], [9.262, 3.431, 8.413], [5.684, 8.807, 1.446], [6.269, 6.422, 1.014], [9.62, 5.827, 7.46]], "Si": [[10.311, 7.279, 7.643], [8.607, 4.962, 8.357], [2.824, 9.392, 6.05], [4.697, 3.038, 2.533], [8.836, 5.673, 3.785], [3.668, 0.016, 8.573], [5.597, 9.16, 10.346], [5.271, 8.142, 2.838], [9.16, 5.121, 0.788], [6.286, 7.956, 7.489], [9.226, 3.065, 4.713], [1.846, 1.94, 2.248], [6.669, 6.352, 9.976], [5.414, 3.778, 10.37], [2.518, 2.691, 9.707], [6.537, 2.052, 3.904], [5.426, 0.273, 6.309], [10.484, 0.395, 5.811], [3.595, 6.541, 6.453], [4.221, 3.771, 5.36], [7.497, 7.325, 4.982], [4.975, 5.184, 7.817], [1.324, 0.637, 9.953], [2.049, 5.555, 8.931], [6.355, 1.244, 8.947], [2.305, 9.547, 2.849], [1.578, 6.058, 1.062], [10.255, 8.425, 4.708], [6.779, 1.258, 0.9]]}}, "notes_on_the_results": {"known_limit": "Over the 6 cells of amorphous Si₇₄Al₁₈B₈ oxynitride with 48% N, 2 of the 19 B atoms have only two neighbours. The learned potential's fast quench often leaves such atoms, so boron's coordination here, and the properties that depend on it, needn't be a real glass's."}, "run_times": ["melt and quench on the learned potential PET-MAD-S 1.6 (with VASP's single points, to correct its pressure), 6 runs (98 to 103 atoms): 6,176 to 7,464 s each on 4 vCPUs (AMD EPYC).", "r²SCAN+rVV10 relaxation in VASP, 6 runs (98 to 103 atoms): 278 to 331 s each on 16 vCPUs (AMD EPYC).", "r²SCAN response to a field in VASP, 4 runs (98 to 103 atoms): 419 to 1,195 s each on 16 vCPUs (AMD EPYC, Intel Xeon).", "r²SCAN+rVV10 force constants in VASP, 4 runs (98 to 103 atoms): 364 to 573 s each on 16 vCPUs (AMD EPYC, Intel Xeon).", "r²SCAN+rVV10 elastic constants in VASP, 6 runs (98 to 103 atoms): 462 to 901 s each on 16 vCPUs (AMD EPYC, Intel Xeon).", "HSE06 levels in VASP, 4 runs (98 to 103 atoms): 67 to 135 s each on 16 vCPUs (AMD EPYC, Intel Xeon).", "r²SCAN optical spectrum in VASP, 4 runs (98 to 103 atoms): 284 to 501 s each on 16 vCPUs (AMD EPYC, Intel Xeon)."]}